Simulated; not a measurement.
{"step": "Co(CH3C(O)CHC(CH2)O)* → Co* + CH3C(O)CHC(CH2)O*", "face": "CoAl(110)", "about": "Part of a network of reactions for the thermal atomic layer deposition of CoAl on itself. The slab was cut from the crystal at rev-vdW-DF2's lattice (a = 2.839 Å), and is 6.2 Å thick, with its lowest 50% of atoms held and Al and Co outermost. It's the face that NiAl and RhAl have lowest in rev-vdW-DF2, and its surface energy is 5% above that of CoAl's own lowest, (210), at the middle of the film's range of chemical potentials. In rev-vdW-DF2's tests of this slab with Cl, CO and an adatom, a finer k-mesh than the energies' moved an energy of adsorption by up to 0.02 eV (0.8%), a wider cell (where the site was the same) by 0.006 eV (0.3%), and more held layers by 0.04 eV (1.9%), where the percentages are of those energies' mean size. The clean slab has no moment in rev-vdW-DF2, but r²SCAN+rVV10 has a magnetic state that is 41 meV an atom lower, which isn't used.", "method": "Plane-wave PAW DFT in our DFT code. rev-vdW-DF2 made the structures and vibrations, from starts that learned potentials proposed, and r²SCAN+rVV10, optB88-vdW and RPBE are single points on those structures. optB88-vdW is close kin to rev-vdW-DF2, so their agreement shows little, and RPBE has no dispersion, so it binds large fragments too weakly. A star marks what is adsorbed. Each fragment is alone in its cell on a clean face, where a film that grows is crowded and rough. Energies are electronic, with no zero-point energy unless they say so. The slab is Al32Co32, with its lowest 32 atoms held, in a cell of 0.91 nm² by 25 Å, with a dipole correction. Its k-mesh is 2×2 shifted for structures and 3×3 shifted for energies, which are extrapolated from a Gaussian smearing of 0.2 eV. Each energy had a search for lower electronic states. rev-vdW-DF2's also tested for a magnet, and the other methods have spin only where it found one. Wavenumbers are with the slab held still, so by the reduced mass the stretch of a bond to one of its atoms is too low, by up to about half where that atom is much the lighter. Reactants and products are each at their lowest found, and apart, from runs that aren't among those timed here. Atoms count as bonded within 1.22 times the sum of their covalent radii plus 0.1 Å, and hollows of different stacking aren't told apart.", "search": "The learned potential PET-MAD began 32 scans, and refined the lowest, which it also tried at 24 other places. Another learned potential climbed from 32 copies of the lowest tops. DFT tried 4 of the lowest paths, and a lower one may exist. Moves between sites and conformers are taken to be faster than the step. One calculator jumped between all these structures, which is the likely cause of any warning on its trajectory's energy.", "known_errors": ["Against 15 barriers of small molecules on Ru, Rh, Ir and NiAl, derived from measurements (three are those of functionals that match molecular beams, one of them RPBE), the mean absolute error was 0.41 eV (46% of the mean size) in rev-vdW-DF2, 0.50 (55%) in r²SCAN+rVV10, 0.35 (39%) in optB88-vdW and 0.16 (18%) in RPBE. On average rev-vdW-DF2 put the 7 from the gas 0.56 eV (77%) too low, the 5 splittings on the surface 0.29 eV (31%) too low and the 3 recombinations 0.28 eV (22%) too high. In rev-vdW-DF2, 29 differences between them of over 0.2 eV (0.87 on average) were 58% off, and 86% had the right sign. So rev-vdW-DF2 missed our pass mark (0.2 eV and 25%, with differences under 50% off and 85% right in sign). RPBE met it. Trends between faces are barely tested. No measured case had a halogen, a precursor or a large ligand, or was on Mo or a silicide.", "In all 26 whole reactions that were checked against tabulated enthalpies (of metal halides, carbonyls and RuO₄), all four methods put the way from the gaseous precursor to the film too far uphill, by a mean 1.6 to 1.9 eV a molecule (47% to 57% of the mean size). Their spread doesn't show this error, and how it's shared among the steps is unknown.", "A random 162 steps were searched again on PET-MAD alone, about three times as hard and from another seed. In rev-vdW-DF2 its top was over 0.1 eV lower (about 14% of a typical barrier) in 24, and that much higher in 11. Only 10 of the lower ones were converged saddles that lead to the products, and those were at most 0.5 eV lower.", "As a test of the program alone, VASP made r²SCAN+rVV10 single points on the same structures for 1099 steps of smaller fragments without spin. Its barriers differed from our DFT code's by a mean 0.004 eV (0.6% of their mean size), and by at most 0.03."], "outcome": "The top is a saddle that was converged on DFT's forces, with a negative curvature along its mode. DFT relaxations from its two sides gave the structures before and after it. Those could stop at 0.05 eV/Å, so either may be a shelf and no true minimum.", "top_above_the_reactants_eV": {"rev-vdW-DF2": 0.49, "optB88-vdW": 0.51, "RPBE": 0.95}, "reaction_energy_eV": {"rev-vdW-DF2": -0.03, "optB88-vdW": 0.03, "RPBE": 0.47, "signs": "too near zero to tell"}, "rates": {"about": "By transition-state theory, at kT/h over the highest in free energy of the top and the two sides, with no tunnelling, diffusion or count of equivalent paths. Where two fragments meet, a constant is per site, and is to be multiplied by both coverages. The adsorbate's atoms vibrate harmonically on a rigid slab, with imaginary modes and those under 50 cm⁻¹ raised to that, which understates the entropy of what is loosely bound.", "°C": [200, 300, 400], "forward": {"rev-vdW-DF2_zero_point_change_to_the_top_eV": -0.04, "rev-vdW-DF2_prefactor_over_the_top_at_300_°C_per_s": "5.5e+11", "log10_rate_constant_per_s": {"rev-vdW-DF2": [6.9, 7.7, 8.4], "r²SCAN+rVV10": [6.6, 7.5, 8.2], "optB88-vdW": [6.7, 7.6, 8.2], "RPBE": [2.0, 3.7, 4.9], "range": [4.9, 4.0, 3.5], "range_without_RPBE": [0.3, 0.2, 0.2]}}, "backward": {"rev-vdW-DF2_zero_point_change_to_the_top_eV": -0.05, "rev-vdW-DF2_prefactor_over_the_top_at_300_°C_per_s": "5.0e+12", "log10_rate_constant_per_s": {"rev-vdW-DF2": [7.6, 8.5, 9.2], "r²SCAN+rVV10": [8.7, 9.4, 9.9], "optB88-vdW": [8.1, 8.9, 9.5], "RPBE": [8.0, 8.9, 9.5], "range": [1.1, 0.9, 0.7], "range_without_RPBE": [1.1, 0.9, 0.7]}}}, "in_rev-vdW-DF2": {"apart": {"Co(CH3C(O)CHC(CH2)O)*": "Co to 2 Al and 2 Co; C to 1 Al and 2 Co; H to 1 Co; O to 1 Al", "Co*": "Co to 2 Al and 2 Co", "CH3C(O)CHC(CH2)O*": "C to 1 Co (×2); C to 1 Al and 1 Co (×2); O to 1 Al; O to 1 Al and 1 Co"}, "along_the_path": {"before": {"eV_against_the_top_on_the_structures_mesh": 0.0, "parting_Co1–O6_Å": 2.11, "bonded": "Co to 2 Al and 2 Co; C to 1 Al and 2 Co; H to 1 Co; C to 1 Co; O to 1 Al; O to 2 Al and 1 Co"}, "top": {"eV_against_the_top_on_the_structures_mesh": 0.0, "parting_Co1–O6_Å": 2.3, "bonded": "Co to 2 Al and 2 Co; C to 1 Al and 2 Co; H to 1 Co; C to 1 Co; O to 1 Al; O to 2 Al and 1 Co"}, "after": {"eV_against_the_top_on_the_structures_mesh": -0.1, "parting_Co1–O6_Å": 3.11, "bonded": "Co to 2 Al and 2 Co; C to 1 Al and 2 Co; H to 1 Co; C to 1 Co; O to 1 Al; O to 1 Al and 1 Co"}}, "at_the_top": {"bonds_to_the_slab_Å": {"Co1–Co(s)": [2.14, 2.39], "Co1–Al(s)": [2.42, 2.87], "C2–Co(s)": [2.05, 2.18], "C2–Al(s)": [2.4], "H4–Co(s)": [1.79], "C5–Co(s)": [2.03], "O6–Al(s)": [1.91], "O14–Al(s)": [1.97, 2.33], "O14–Co(s)": [2.04]}, "own_bonds_Å": {"C2–H4": 1.17, "C2–C5": 1.47, "C5–O6": 1.42, "C5–C7": 1.48, "C7–C9": 1.35, "C9–C10": 1.49, "C9–O14": 1.38}, "bader_charge_e": -2.12, "bader_charges_e": {"Co1": -0.05, "C2": -0.43, "C5": 0.34, "O6": -1.23, "C7": -0.02, "C9": 0.47, "C10": 0.03, "O14": -1.33}, "work_function_eV": {"clean": 5.0, "with_it": 4.05}, "d_band_centre_of_the_bonded_atoms_when_clean_eV": -0.72, "moment_of_the_cell_μB": 3.74, "largest_move_of_a_slab_atom_Å": 0.21, "wavenumbers_cm-1": "5 84 110 138 154 191 197 221 235 250 263 324 397 401 459 518 526 574 618 734 752 798 877 969 1005 1018 1067 1096 1157 1189 1270 1337 1358 1412 1426 1609 2282 2898 2927 2973 3036 3054", "structure_Å": "Co1 0.00 0.00 1.52; C2 1.91 -4.18 1.52; H3 2.67 -4.67 2.15; H4 0.91 -4.76 1.66; C5 1.77 -2.73 1.78; O6 0.44 -2.24 1.80; C7 2.70 -2.07 2.73; H8 2.97 -2.60 3.64; C9 3.24 -0.85 2.51; C10 4.17 -0.12 3.43; H11 3.71 0.82 3.76; H12 4.41 -0.73 4.31; H13 5.10 0.14 2.90; O14 2.95 -0.17 1.35; Al(s) -1.75 1.73 0.05; Al(s) 1.69 -0.69 -0.07; Co(s) 0.69 1.60 -0.13; Co(s) -0.96 -0.57 -0.31; Al(s) 3.31 -5.33 -0.06; Co(s) 2.41 -3.06 -0.12; Co(s) 0.80 -5.16 -0.08; Al(s) -0.20 -2.83 0.11; Al(s) 3.20 1.71 -0.01; Co(s) 4.15 -0.68 -0.22"}}, "doubts": ["Some of these results are doubtful; see the notes after them."], "notes_on_the_results": {"doubts": ["Co(CH3C(O)CHC(CH2)O)* has a moment, but r²SCAN+rVV10 would make the whole slab a magnet. So that method ran without spin, and its energy includes rev-vdW-DF2's change with spin, of -0.45 eV.", "Co* has a moment, but r²SCAN+rVV10 would make the whole slab a magnet. So that method ran without spin, and its energy includes rev-vdW-DF2's change with spin, of -0.68 eV.", "Co* has a moment in RPBE that differs from rev-vdW-DF2's by over 2 μB, so that energy may include the slab's own magnetism.", "Co* had the program's warning on its electronic state: unconfirmed state.", "On a rigid slab the saddle has no imaginary mode, so its lowest one is left out of the rates.", "The top has a moment, but r²SCAN+rVV10 would make the whole slab a magnet. So that method ran without spin, and its energy includes rev-vdW-DF2's change with spin, of -0.67 eV.", "The top had the program's warning on its electronic state: unconfirmed state."]}, "run_times": ["a search for a fragment's poses with the learned potential PET-MAD (78 atoms): 888 s on 16 vCPUs (AMD EPYC).", "a search for a step's saddles with the learned potential PET-MAD (78 atoms): 1,821 s on 16 vCPUs (AMD EPYC).", "rev-vdW-DF2 search for a saddle and its ends in our DFT code, with the learned potential PET-MAD choosing the steps, 2 runs (78 atoms): 887 to 3,257 s each on 16 vCPUs (AMD EPYC).", "rev-vdW-DF2 relaxation of a slab in our DFT code (64 atoms): 17 s on 16 vCPUs (AMD EPYC).", "rev-vdW-DF2 single point on a slab in our DFT code, with a search for lower electronic states, 4 runs (64 to 78 atoms): 11 to 1,164 s each on 16 vCPUs (AMD EPYC).", "r²SCAN+rVV10 single point on a slab in our DFT code, with a search for lower electronic states, 2 runs (64 to 78 atoms): 66 to 86 s each on 16 vCPUs (AMD EPYC).", "optB88-vdW single point on a slab in our DFT code, with a search for lower electronic states, 2 runs (64 to 78 atoms): 23 to 309 s each on 16 vCPUs (AMD EPYC).", "RPBE single point on a slab in our DFT code, with a search for lower electronic states, 2 runs (64 to 78 atoms): 18 to 641 s each on 16 vCPUs (AMD EPYC).", "searches for saddles and their ends with a learned potential, and not DFT (78 atoms): 8 s on one shared H100.", "rev-vdW-DF2 force constants of an adsorbate by finite differences in our DFT code, 3 runs (78 atoms): 438 to 754 s each on 16 vCPUs (AMD EPYC)."]}